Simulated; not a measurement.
{"formula": "In6TeO12", "space_group": "R-3", "property": "point defect", "of": {"defect": "interstitial Te"}, "method": {"name": "HSE06 supercell at one k-point, with the atoms held where r²SCAN left them after a search in PBEsol, and corrected for its size", "program": "VASP 6.6.1, with our DFT code for the band gap and the permittivities, and pydefect 0.10.1 for the correction", "known_error": "This sort of defect wasn't checked systematically, but donors' levels deeper than 0.1 eV were 0.3 eV from measured ones on average, and anion vacancies' 0.5 eV."}, "notes": ["Charges from +6 to +2 were calculated, in a supercell of 76 atoms whose images lie 9.5 Å apart. There, at one mean-value k-point, away from Γ, VASP relaxed 19 defect structures with PBEsol, and then, with r²SCAN, the best at each charge that the defect held. A relaxation stops, often at its first step in the second functional, once it is predicted to gain under 4 meV more in the first or 8 meV in the second, and that gain is counted. One that runs out of steps may have up to 50 meV left. The size correction (after Kumagai and Oba) uses a static permittivity of 14.0 to 15.0 by axis.", "Only its likeliest places were calculated, so a lower one may have been missed. Only the nearest neighbours are listed, so longer bonds may be left out.", "The remaining notes are on the crystal's structure and ground state.", "The gap of an oxide of Zn, Cd, In or tetravalent Sn in r²SCAN is often half the real one."], "caution": "Some of these results are doubtful; see the notes after them.", "values": {"host_band_gap_eV": 2.87, "stable_charges": null, "transition_levels": [{"charges": "+6/+4", "above_valence_band_eV": null, "below_conduction_band_eV": null}, {"charges": "+4/+2", "above_valence_band_eV": 2.64, "below_conduction_band_eV": 0.23}, {"charges": "+2/+1", "above_valence_band_eV": null, "below_conduction_band_eV": null}, {"charges": "+1/0", "above_valence_band_eV": null, "below_conduction_band_eV": null}]}, "structure": {"cell": {"a": 9.479, "c": 9.016}, "sites": [["In", "18f", 0.0361, 0.2507, 0.6447], ["Te", "3a", 0, 0, 0], ["O", "18f", 0.0221, 0.2207, 0.3962], ["O", "18f", 0.0272, 0.1839, 0.8842]], "relaxed_in": "r²SCAN", "starting_structure": "a calculated one from the Materials Project"}, "ground_state": {"method": "r²SCAN", "program": "our DFT code", "energy_above_hull_meV_per_atom": 4, "magnetic_order": "none"}, "notes_on_the_results": {"notes": ["VASP then ran HSE06 on five of the defect's structures and on the perfect cell, with the atoms held. Those are the states that were stable in r²SCAN or might become so, and the hybrid hasn't tested any other charge. The valence-band top is the perfect cell's highest level, moved by r²SCAN's step from its k-point to the true top, and the gap of 2.9 eV is HSE06's by our DFT code. These values leave out spin–orbit coupling, which hardly changes the ground state's gap.", "The study in r²SCAN has these doubts. At a charge of +6, but for the move of the valence-band top to HSE06's, holes are bound hardly more deeply than in the perfect crystal, if at all, and may lie on the host. So that charge isn't counted. Whether a charge more positive than +4 is stable isn't known, since that turns on an energy that this method can't give. No charge more negative than +2 was calculated. The defect may rearrange again to take more carriers, so which of those are stable isn't known. The hybrid ran only on its structures, so a level beside a charge of +6, +1 and 0 isn't settled here either.", "As the Fermi level rises through the gap, the defect's charge seems to go from +6 to +4, then +2, then +1, then 0. (+6/+4) isn't settled, and came out 1.18 eV above the valence-band top and 1.69 eV below the conduction-band bottom. It takes more than one electron at once (negative U), and there the charge +5 lies 0.65 eV higher. (+4/+2) lies 2.64 eV above the valence-band top and 0.23 eV below the conduction-band bottom. It takes more than one electron at once, but there the charge +3 lies 0.01 eV higher by a hydrogen-like estimate, so near that a negative U isn't shown. (+2/+1) is shallow: no supercell had that charge, and a hydrogen-like model with a calculated band mass of 0.22 free-electron masses binds it by roughly 0.055 eV. (+1/0) is shallow: no supercell had that charge, and a hydrogen-like model with a calculated band mass of 0.22 free-electron masses binds it by roughly 0.014 eV. No negative state was found to be stable in the gap.", "Counting from the valence-band top, the study from r²SCAN's energies, in the same gap, has (+6/+4) at 1.24 eV; (+4/+2) at 2.57 eV; (+2/+1) shallow, about 0.055 eV from the conduction-band bottom by a hydrogen-like model; (+1/0) shallow, about 0.014 eV from the conduction-band bottom by a hydrogen-like model. Not all of that study's levels are settled.", "At a charge of +4, it has 6 O at 1.99 to 2.24 Å. At a charge of +2, it has 3 O at 1.93 Å, and one Te atom has moved 0.9 Å away from it. At a charge of +6, it has 6 O at 1.90 to 1.95 Å.", "At a charge of +2, HSE06 leaves a force of 0.9 eV/Å, net of any in the perfect cell, on an atom, so that state might gain up to some tenths of an eV by relaxing.", "No run was made at a charge of +1 and 0, so a deeper state there isn't ruled out. No run was made at a negative charge, since the search stops where PBEsol shows no level of the defect's own for more electrons, so such a state isn't ruled out. At a charge of +6 the correction for the cell's size is 6.3 eV. It takes the charge as a point, and hasn't been tested here at so high a charge, so what rests on that state is less sure than usual. No search was made for a distortion that traps its electron on the host's atoms, and one so light is taken to stay free.", "HSE06 often makes so wide a gap too narrow, by a few tenths of an eV or, in the widest, by over 2 eV, so levels may lie further from one edge or both than is given, and one just inside the true gap may be missed."]}, "run_times": {"this_property": ["Our DFT code, HSE06 single point with band energies (19 atoms, 54 k-points, bands at 2 k-points): 71 s on 16 vCPUs (AMD EPYC).", "Our DFT code, r²SCAN single point with band energies (19 atoms, 100 k-points, bands at 4 k-points): 13 s on 4 vCPUs (AMD EPYC).", "Our DFT code, r²SCAN DFPT Γ-point phonons, permittivity and Born charges with their ground state (19 atoms, 81 k-points, further k-points of its own for the field's response): 58 s on 16 vCPUs (AMD EPYC).", "pydefect, finite-size charge corrections, 29 runs: 2 to 3 s each on 4 vCPUs (AMD EPYC), summing to 83 s.", "Its runs, timed or not, include those on the perfect crystal, and the semilocal search for the defect's structures."]}}